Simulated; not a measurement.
{"formula": "Rb2MgH4", "space_group": "Pnma", "property": "effective masses", "method": {"name": "r²SCAN without spin–orbit coupling or phonons, as the bare bands' conductivity masses, averaged over each edge's carriers at 300 K", "program": "The DFT code and BoltzTraP2 26.3.1", "known_error": "In our tests against HSE06 with spin–orbit coupling, r²SCAN's mean masses were 8% off for the electrons of 12 semiconductors and 13% off for the holes of nine, which were mostly too light."}, "notes": ["A carrier's mass is the harmonic mean over directions.", "The distance to the next band is the least at one k-point, among the states within 0.1 eV of the edge.", "Coordinates of k are in the reciprocal axes of the conventional cell.", "The remaining notes are on the crystal's structure and ground state.", "The gap in r²SCAN is typically 20 to 30% too narrow, by our tests."], "values": {"electron_mass_mₑ": 0.82, "electron_masses_by_direction_mₑ": {"along a": 0.57, "along b": 0.81, "along c": 1.4}, "electron_density_of_states_mass_mₑ": 1.9, "effective_density_of_conduction_states_at_300_K_per_cm3": 6.7e+19, "conduction_bottom_at": "zone-boundary point k = (0, 0.5, 0.5)", "distance_to_the_next_conduction_band_eV": 0.0, "hole_mass_mₑ": 2.6, "hole_masses_by_direction_mₑ": {"along a": 1.6, "along b": 2.7, "along c": 6.1}, "hole_density_of_states_mass_mₑ": 4.5, "effective_density_of_valence_states_at_300_K_per_cm3": 2.4e+20, "valence_top_at": "near k = (0, 0.23, 0)", "distance_to_the_next_valence_band_eV": 0.0}, "structure": {"cell": {"a": 8.136, "b": 6.319, "c": 11.138}, "sites": [["Rb", "4c", 0.009, 0.25, 0.1979], ["Rb", "4c", 0.3462, 0.25, 0.9151], ["Mg", "4c", 0.2762, 0.25, 0.5794], ["H", "4c", 0.188, 0.25, 0.4259], ["H", "4c", 0.5013, 0.25, 0.5801], ["H", "8d", 0.1935, 0.0126, 0.6534]], "relaxed_in": "r²SCAN", "starting_structure": "a calculated one from the Materials Project"}, "ground_state": {"method": "r²SCAN", "program": "dft", "energy_above_hull_meV_per_atom": 27, "magnetic_order": "none"}, "notes_on_the_results": {"notes": ["Two bands meet at the conduction bottom.", "The remaining notes are on the crystal's structure and ground state.", "The crystal lies 27 meV per atom above another structure of this formula, one built by analogy in space group I4/mmm."]}, "run_times": {"this_property": ["r²SCAN single point with band energies, 6 runs (28 atoms, 16 k-points): from 9 s (bands at 26 k-points) to 35 s (bands at 320 k-points) on 16 vCPUs (AMD EPYC), summing to 2.3 min.", "r²SCAN single point with band energies (28 atoms, 16 k-points, bands at 2 k-points): 11 s on 4 vCPUs (AMD EPYC).", "BoltzTraP2, band interpolation and Boltzmann transport (28 atoms, 14 bands, 559 irreducible k-points): 12 s on 4 vCPUs (AMD EPYC).", "Together these used 38 vCPU-minutes."]}}